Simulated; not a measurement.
{"formula": "Ca6TaO8", "space_group": "Fm-3m", "property": "orbital make-up of the electronic states", "method": {"name": "r²SCAN, with Löwdin's projections of the states", "program": "our DFT code", "known_error": "In our tests on 61 crystals, our DFT code and VASP agreed within 0.05 eV on a centre and 1 point on a share nine times in ten, but another choice of orbitals often changes a share by 10 to 60% of itself, and typically moves a centre by 0.1 eV, or by 0.3 for an early metal's d and 0.7 for a metal's p."}, "notes": ["Our DFT code projects the states on free atoms' orbitals, made orthogonal by Löwdin's method, and our own script averages over energy, so counts and shares are approximate.", "A shell's centre is the mean energy of the middle 80% of its filled states, over all its element's atoms, and its marks are the means around their 10% and 90% points. Its count includes its share of the bonds, so a formally empty shell has one too.", "What a shell has below the lowest energy that is counted, as in the 2s bands of N, O and F, is left out, so its count can be short.", "Energies are from the Fermi level, and states are counted down to −12 eV. A shell may have gaps between its marks, so its centre is a mean and needn't be a level. Weight in a distant band can pull a mark far out, and the centre too.", "Densities of states are of both spins, and are converged to about 5%, except beside narrow peaks and in dips. Those at the Fermi level are averaged over about 0.1 eV, so beside a steep edge they take in its tail.", "The rest of the states lies in shells that aren't named, such as most elements' outer s, or in no orbital, as between the atoms. Most metals' empty p shells aren't projected on, so their neighbours' counts and shares take in part of that weight.", "The empty d shell of Ca is projected on for the shares, and not for the counts.", "The d shell of Ca is wide enough to take in part of the neighbours' states, so its weight at the Fermi level can be too high.", "These states are calculated without spin–orbit coupling, which would split Ta 5d.", "The remaining notes are on the crystal's structure and ground state.", "Without a U, r²SCAN can turn an insulating oxide or halide with moments into a metal.", "r²SCAN can give a metal moments that are too large, or that the real one lacks, and can choose the wrong order."], "caution": "The crystal's structure or ground state is in some doubt; see the notes after the results.", "structure": {"cell": {"a": 9.482}, "sites": [["Ca", "24d", 0, 0.25, 0.25], ["Ta", "4a", 0, 0, 0], ["O", "8c", 0.25, 0.25, 0.25], ["O", "24e", 0.2162, 0, 0]], "relaxed_in": "r²SCAN", "starting_structure": "a calculated one from the Alexandria database"}, "values": {"filled_shells": {"Ta 5d": {"electrons_per_atom": 2.7, "centre_eV": -6.95, "lower_mark_eV": -8.0, "upper_mark_eV": -0.5}, "O 2p": {"electrons_per_atom": 5.3, "centre_eV": -6.24, "lower_mark_eV": -7.7, "upper_mark_eV": -5.3}}, "states_at_the_fermi_level_per_eV_per_atom": 0.31, "mean_states_per_eV_per_atom_in_ranges_from_the_fermi_level": {"−1.5 to 0 eV": 0.045, "−0.3 to 0 eV": 0.2, "0 to 0.3 eV": 0.44, "0 to 1.5 eV": 0.41}, "shares_at_the_fermi_level_percent": {"Ta 5d": 44, "Ca 3d": 36, "O 2p": 14, "the rest": 5}, "states_at_the_fermi_level_per_eV_per_atom_of_its_element": {"Ca 3d": 0.28, "Ta 5d": 2.07, "O 2p": 0.083}}, "ground_state": {"method": "r²SCAN", "program": "our DFT code", "energy_above_hull_meV_per_atom": 77, "magnetic_order": "ferromagnetic", "kind_of_order_is_decided_in_this_method": false}, "notes_on_the_results": {"notes": ["Within 1.5 eV of the Fermi level the density of states, per eV and atom and averaged over about 0.1 eV, is highest (0.58) at +1.30 eV. Unaveraged, it is under 0.002, as in a gap or a very light band, from about −4.98 to −0.48 eV.", "The remaining notes are on the crystal's structure and ground state.", "The magnetic order is undecided, since the lowest states are too close to rank with confidence.", "The ground state's Fermi level lies about 0.4 eV above a gap of about 4.5 eV, with 1 electron between them for every 15 atoms."]}, "run_times": {"this_property": ["Our DFT code, r²SCAN single point with density of states, 4 runs (15 atoms, 12×12×12 k-mesh for the density of states, spin-polarised): from 17 s (7×7×7 k-mesh) to 32 s (10×10×10 k-mesh) on 16 vCPUs (AMD EPYC), summing to 92 s.", "Of these, the runs added for the analysis of the shells (methods run: r²SCAN) used 14 vCPU-minutes.", "Of these, the runs added for the analysis of the Fermi level (methods run: r²SCAN) used 11 vCPU-minutes.", "A calculation may also rest on runs that weren't added for it."]}}